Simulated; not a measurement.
{"solid": "MoAl4", "about": "A crystal that was tested as a rival to conductors in their atomic layer deposition. It may be unstable, or no solid at these temperatures. It was relaxed from a database's structure, with no shaking. No other forms were searched, so this needn't be the lowest or the usual one.", "method": "Plane-wave PAW DFT, with no Hubbard U or spin–orbit coupling. rev-vdW-DF2 made the structures, and the other functionals are single points on those. Each energy had a search for lower electronic states, and is extrapolated to no smearing. optB88-vdW is close kin to rev-vdW-DF2, so their agreement shows little, and RPBE has no dispersion, which leaves layered and molecular crystals strained or unbound. Every functional's thermal terms come from rev-vdW-DF2's harmonic phonons (by phonopy), at a fixed volume, with no electronic, magnetic or configurational entropy. Melting, sublimation and other changes of phase are ignored.", "lab_check": "Against 26 measured enthalpies of formation of silicides and aluminides, the mean absolute error was 0.032 eV an atom (5.9% of the mean size) in rev-vdW-DF2, 0.046 (8.6%) in r²SCAN+rVV10, 0.049 (9.1%) in optB88-vdW and 0.026 (4.8%) in RPBE. In rev-vdW-DF2, 226 differences between them of over 0.1 eV an atom (0.29 on average) were 15% off, and 100% had the right sign. So rev-vdW-DF2 met our pass mark (0.07 eV an atom and 15%, with differences under 50% off and 85% right in sign). Other solids weren't checked.", "formation_in_eV_an_atom": {"from": "solid Mo and solid Al", "static_energy": {"rev-vdW-DF2": -0.246, "r²SCAN+rVV10": -0.251, "optB88-vdW": -0.264, "RPBE": -0.244}, "agreement_on_that": "The methods agree on the sign, and range over 0.02 eV an atom, or 8% of their mean.", "enthalpy_at_298_K": {"rev-vdW-DF2": -0.243, "r²SCAN+rVV10": -0.248, "optB88-vdW": -0.261, "RPBE": -0.24}, "free_energy_at_200_°C": {"rev-vdW-DF2": -0.225, "r²SCAN+rVV10": -0.23, "optB88-vdW": -0.243, "RPBE": -0.223}, "free_energy_at_300_°C": {"rev-vdW-DF2": -0.221, "r²SCAN+rVV10": -0.226, "optB88-vdW": -0.239, "RPBE": -0.219}, "free_energy_at_400_°C": {"rev-vdW-DF2": -0.217, "r²SCAN+rVV10": -0.222, "optB88-vdW": -0.235, "RPBE": -0.215}}, "in_rev-vdW-DF2": {"space_group": "Cm (8)", "volume_in_Å³_an_atom": 16.1, "shortest_distances_in_Å": {"Al–Al": 2.634, "Al–Mo": 2.538, "Mo–Mo": 3.362}, "structure": {"cell": {"a_Å": 5.231, "b_Å": 5.268, "c_Å": 9.284, "alpha": 73.516, "beta": 92.853, "gamma": 100.103}, "fractional_positions": "Al 0.5188 0.1626 0.0000; Al 0.1596 0.5173 0.0000; Al 0.6963 0.7554 0.8459; Al 0.6963 0.6014 0.1541; Al 0.2265 0.9520 0.7647; Al 0.2265 0.7167 0.2353; Al 0.8220 0.3252 0.7554; Al 0.8220 0.0806 0.2446; Al 0.5947 0.9379 0.5281; Al 0.5947 0.4660 0.4719; Al 0.0848 0.7918 0.5003; Al 0.0848 0.2921 0.4997; Mo 0.0023 0.0065 0.0000; Mo 0.3436 0.4866 0.7252; Mo 0.3436 0.2118 0.2748"}, "phonons": {"atoms_in_the_supercell": 45, "highest_in_cm⁻¹_with_no_LO–TO_splitting": 421, "zero_point_energy_in_eV_an_atom": 0.045, "entropy_at_298_K_in_J/K_a_mole_of_formula_units": 122.7}}, "run_times": ["rev-vdW-DF2 relaxation of a crystal (15 atoms): 20 s on 16 vCPUs (AMD EPYC).", "rev-vdW-DF2 single point, with a search for lower electronic states (15 atoms): 46 s on 16 vCPUs (AMD EPYC).", "r²SCAN+rVV10 single point, with a search for lower electronic states (15 atoms): 70 s on 16 vCPUs (AMD EPYC).", "optB88-vdW single point, with a search for lower electronic states (15 atoms): 40 s on 16 vCPUs (AMD EPYC).", "RPBE single point, with a search for lower electronic states (15 atoms): 36 s on 16 vCPUs (AMD EPYC).", "rev-vdW-DF2 forces for phonopy's finite displacements, in the DFT code (45 atoms): 423 s on 16 vCPUs (AMD EPYC)."]}